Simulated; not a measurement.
{"formula": "PbZrO3", "space_group": "P2_1/c", "property": "Seebeck coefficient against doping and temperature", "of": {"carriers": "electrons"}, "method": {"name": "Boltzmann equation at a constant relaxation time, on HSE06's bands with spin–orbit coupling, as our own script fitted them to its levels and r²SCAN's", "program": "The DFT code and BoltzTraP2 26.3.1", "known_error": "In our only tests with gaps over 1 eV in r²SCAN, on three oxides and TiCoSb, whose gaps reach 2.2 eV, it fell short of all 14 measured coefficients, typically by a third."}, "notes": ["BoltzTraP2 interpolated the bands from 386 k-points that symmetry leaves distinct, and misses further points near the edges by about 1 meV.", "Each mass is that of one parabolic band with as many electrons and the same conductivity or Seebeck coefficient.", "The values without an axis are for grains of all orientations side by side. In so low a symmetry the axes are the conductivity's principal ones, which are found anew at each doping and temperature.", "While one sign of carrier conducts, the coefficient depends on how the relaxation time changes with energy, and not on its length. The second set of values has scattering in proportion to the density of states, which in doped crystals missed measurements by more, nearly always falling short, and sometimes had the wrong sign.", "The highest power factor is sought among the dopings of 10¹⁷ to 10²¹ per cm³ that give the coefficient the carriers' own sign, and leave the Fermi level within 0.5 eV of the gap.", "Doping only moves the Fermi level in the static crystal's bands, which is crude at 10²¹ per cm³. Phonon drag and polarons are left out, and whether the crystal can be so doped or so heated isn't calculated.", "The remaining notes are on the crystal's structure and ground state.", "The gap in r²SCAN is typically 20 to 30% too narrow, by our tests.", "With spin–orbit coupling a gap in r²SCAN is usually too narrow, so it needn't be nearer the real one than the gap without."], "caution": "The crystal's structure or ground state is in some doubt; see the notes after the results.", "structure": {"cell": {"a": 7.13, "b": 5.564, "c": 7.651, "beta": 98.37}, "sites": [["Pb", "4e", 0.1076, 0.2418, 0.1421], ["Zr", "4e", 0.4212, 0.743, 0.0788], ["O", "4e", 0.1504, 0.6442, 0.5758], ["O", "4e", 0.3155, 0.0755, 0.4554], ["O", "4e", 0.4572, 0.5822, 0.3315]], "relaxed_in": "r²SCAN", "starting_structure": "a calculated one from the Alexandria database"}, "values": {"net_doping_per_cm3": [1e+18, 1e+19, 1e+20, 1e+21], "seebeck_coefficient_microvolt_per_K": {"300 K": [-618, -420, -230, -74], "600 K": [-704, -505, -309, -125], "900 K": [-744, -546, -348, -155]}, "seebeck_coefficient_with_scattering_by_density_of_states_microvolt_per_K": {"300 K": [-543, -346, -166, -55], "600 K": [-653, -456, -263, -103], "900 K": [-710, -512, -316, -136]}, "seebeck_coefficient_by_axis_microvolt_per_K": {"best conducting": {"300 K": [-634, -436, -244, -77], "600 K": [-713, -514, -317, -128], "900 K": [-752, -553, -355, -161]}, "second": {"300 K": [-616, -419, -233, -87], "600 K": [-714, -516, -320, -134], "900 K": [-750, -552, -354, -156]}, "third": {"300 K": [-588, -390, -195, -23], "600 K": [-653, -455, -257, -75], "900 K": [-696, -498, -300, -113]}}, "conductivity_over_relaxation_time_1e18_per_ohm_m_s": {"300 K": [0.024, 0.24, 2.3, 18], "600 K": [0.02, 0.19, 1.9, 17], "900 K": [0.017, 0.17, 1.7, 15]}, "conductivity_over_relaxation_time_by_axis_1e18_per_ohm_m_s": {"best conducting": {"300 K": [0.031, 0.31, 3.2, 29], "600 K": [0.029, 0.29, 2.8, 26], "900 K": [0.026, 0.26, 2.6, 24]}, "second": {"300 K": [0.023, 0.23, 2.3, 20], "600 K": [0.02, 0.2, 2.0, 19], "900 K": [0.018, 0.18, 1.8, 17]}, "third": {"300 K": [0.016, 0.16, 1.5, 6.4], "600 K": [0.0095, 0.095, 0.89, 5.3], "900 K": [0.0065, 0.065, 0.62, 4.4]}}, "fermi_level_above_the_conduction_band_bottom_eV": {"300 K": [-0.12, -0.06, 0.01, 0.12], "600 K": [-0.3, -0.18, -0.06, 0.1], "900 K": [-0.5, -0.32, -0.14, 0.07]}, "conductivity_mass_in_electron_masses": {"300 K": [1.2, 1.2, 1.2, 1.5], "600 K": [1.4, 1.4, 1.5, 1.7], "900 K": [1.7, 1.7, 1.7, 1.9]}, "seebeck_mass_in_electron_masses": {"300 K": [2.6, 2.6, 2.7, 2.6], "600 K": [2.5, 2.5, 2.5, 2.4], "900 K": [2.3, 2.3, 2.3, 2.1]}, "highest_power_factor_over_relaxation_time_1e10_W_per_m_K2_s": {"300 K": 14, "600 K": 28, "900 K": 37}, "doping_at_that_power_factor_per_cm3": {"300 K": 3e+20, "600 K": 5e+20, "900 K": 7e+20}, "seebeck_coefficient_at_that_power_factor_microvolt_per_K": {"300 K": -151, "600 K": -171, "900 K": -180}, "gap_of_these_bands_eV": 3.81}, "ground_state": {"method": "r²SCAN", "program": "dft", "energy_above_hull_meV_per_atom": 60, "magnetic_order": "none"}, "notes_on_the_results": {"notes": ["The bands are r²SCAN's, corrected by a fit to HSE06's own levels at 50 k-points. Near the edges the fit misses a point that is left out of it by about 8 meV, on average.", "The bands have a gap of 3.81 eV, against a gap of 3.21 eV in r²SCAN with spin–orbit coupling.", "Within 0.3 eV of their bottom, the conduction bands have minima at a point near k = (0, 0.35, 0) (2 valleys) and at a point near k = (0.5, 0.31, 0) (2 valleys, 0.01 eV higher). Here k is in the reciprocal axes of the conventional cell. Near the valence band's top the fit misses one of HSE06's own levels by 36 meV. Valleys with a barrier of under 15 meV between them count as one.", "The remaining notes are on the crystal's structure and ground state.", "Another structure of this formula, a measured one (COD 2003071) in space group Pbam, lies 26 meV per atom below the crystal."]}, "run_times": {"this_property": ["r²SCAN+SOC single point with band energies, 9 runs (20 atoms, 36 k-points): from 14 s (bands at 8 k-points) to 66 s (bands at 49 k-points) on 16 vCPUs, summing to 5.4 min.", "Gaussian-process model of a hybrid's correction to the bands, 4 runs: 2 s each on 4 vCPUs (AMD EPYC), summing to 8 s.", "HSE06+SOC single point with band energies, 6 runs (20 atoms, 18 k-points, light settings): from 49 s to 1.8 min (both of those: bands at 9 k-points) on 32 vCPUs, summing to 7.8 min.", "BoltzTraP2, band interpolation and Boltzmann transport (20 atoms, 10 bands, 386 irreducible k-points): 20 s on 4 vCPUs (AMD EPYC).", "BoltzTraP2, band interpolation and search for valleys (20 atoms, 10 bands, 386 irreducible k-points): 13 s on 4 vCPUs (AMD EPYC).", "Together these used 5.7 vCPU-hours."]}}